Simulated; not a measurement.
{"formula": "TlGaSiF6", "space_group": "P3m1", "property": "refractive index and optical absorption", "method": {"name": "r²SCAN by independent particles, moved to HSE06's gap, without excitons, local fields, phonons or spin–orbit coupling", "program": "dft", "known_error": "In our tests on 54 crystals with direct gaps over 1.2 eV, it missed the refractive index measured below the gap by 3% on average, while Abbe numbers were about a quarter too high, and absorption near the edge was often only half the measured."}, "notes": ["The onsets share the error of HSE06's gap. In our tests on ten halides of Tl or Pb, HSE06 without spin–orbit coupling missed the measured gap by 0.3 eV on average, either way.", "In our tests on five halides of Tl or Pb, HSE06's gap with the coupling was 0.4 to 1.0 eV narrower than the measured one.", "The remaining notes are on the crystal's structure and ground state.", "Without spin–orbit coupling, the gap in r²SCAN of a halide of Tl or Pb is typically about 10% too narrow.", "With spin–orbit coupling a gap in r²SCAN is usually too narrow, so it needn't be nearer the real one than the gap without."], "caution": "Some of these results are doubtful; see the notes after them.", "structure": {"cell": {"a": 5.634, "c": 5.041}, "sites": [["Tl", "1a", 0, 0, 0], ["Ga", "1b", "1/3", "2/3", 0.4694], ["Si", "1c", "2/3", "1/3", 0.6195], ["F", "3d", 0.5231, 0.4769, 0.8132], ["F", "3d", 0.8097, 0.1903, 0.4303]], "relaxed_in": "r²SCAN", "starting_structure": "a calculated one from the Alexandria database"}, "values": {"refractive_index_at_long_wavelengths": 1.66, "electronic_permittivity": 2.77, "refractive_index_at_589_nm": 1.69, "refractive_index_at_589_nm_by_polarisation": {"across c": 1.7, "along c": 1.68}, "birefringence_at_long_wavelengths": 0.016, "birefringence_at_589_nm": 0.016, "abbe_number": 33, "onset_of_direct_absorption_at_1_per_μm_eV": 5.78, "onset_above_band_gap_eV": 0.04, "onset_of_direct_absorption_at_10_per_μm_eV": 5.8, "direct_absorption_at_589_nm_per_μm": 0, "efficiency_of_an_ideal_solar_cell_0.5_μm_thick_by_direct_absorption_percent": 0.0}, "ground_state": {"method": "r²SCAN", "program": "dft", "energy_above_hull_meV_per_atom": 61, "magnetic_order": "none"}, "notes_on_the_results": {"notes": ["Every transition is moved up by 0.70 eV, which makes the least direct gap 5.78 eV, as in HSE06. The band gap in HSE06 is 5.74 eV, and without phonons nothing is absorbed between the two.", "The transition across r²SCAN's least direct gap, at K, is allowed: its Kane energy 2|p|²/m is 2.57 eV, as a mean over polarisations (3.9 across c and 0.00 along c).", "Up to 13 eV, the mean ε₂, smoothed by 0.1 eV, has peaks of 2.8 at 6.3 eV, 4.6 at 7.0 eV, 3.6 at 9.1 eV and 2.8 at 9.9 eV.", "Spin–orbit coupling, which is left out, narrows the least direct gap by 0.36 eV, and may move the onsets by as much."]}, "run_times": {"this_property": ["HSE06 single point with band energies (9 atoms, 48 k-points, bands at 2 k-points): 18 s on 16 vCPUs (Intel Xeon).", "r²SCAN single point with independent-particle optics (9 atoms, 150 k-points, 66 bands, k·p interpolation between the k-points): 34 s on 4 vCPUs (Intel Xeon).", "r²SCAN single point with independent-particle optics (9 atoms, 150 k-points, 1 k-point for the optics, 19 empty bands): 18 s on 4 vCPUs (Intel Xeon).", "Together these used 8.3 vCPU-minutes."]}}